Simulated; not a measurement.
{"formula": "C6H4Cl2N2O", "space_group": "C2/c", "property": "orbital make-up of the electronic states", "method": {"name": "r²SCAN+rVV10, with Löwdin's projections of the states", "program": "our DFT code", "known_error": "In our tests on 61 crystals, our DFT code and VASP agreed within 0.05 eV on a centre and 1 point on a share nine times in ten, but another choice of orbitals often changes a share by 10 to 60% of itself, and typically moves a centre by 0.1 eV, or by 0.3 for an early metal's d and 0.7 for a metal's p."}, "notes": ["Our DFT code projects the states on free atoms' orbitals, made orthogonal by Löwdin's method, and our own script averages over energy, so counts and shares are approximate.", "A shell's centre is the mean energy of the middle 80% of its filled states, over all its element's atoms, and its marks are the means around their 10% and 90% points. Its count includes its share of the bonds, so a formally empty shell has one too.", "Energies are from the valence-band top, and states are counted down to −12 eV. A shell may have gaps between its marks, so its centre is a mean and needn't be a level. Weight in a distant band can pull a mark far out, and the centre too.", "The shares of the highest filled and the lowest empty state are means over any states that are degenerate with them. Those within 0.3 eV can differ, since a flatter band nearby can outweigh that state.", "The rest of the states lies in shells that aren't named, such as most elements' outer s, or in no orbital, as between the atoms.", "The remaining notes are on the crystal's structure and ground state.", "In a crystal of molecules, the gap in r²SCAN+rVV10 was typically 35 to 45% narrower than by G₀W₀ in our tests."], "caution": "Some of these results are doubtful; see the notes after them.", "values": {"filled_shells": {"C 2p": {"electrons_per_atom": 2.4, "centre_eV": -5.68, "lower_mark_eV": -9.6, "upper_mark_eV": -1.4}, "H 1s": {"electrons_per_atom": 0.6, "centre_eV": -6.68, "lower_mark_eV": -10.2, "upper_mark_eV": -2.9}, "O 2p": {"electrons_per_atom": 4.6, "centre_eV": -3.48, "lower_mark_eV": -6.9, "upper_mark_eV": -0.7}, "N 2p": {"electrons_per_atom": 3.5, "centre_eV": -4.85, "lower_mark_eV": -10.1, "upper_mark_eV": -1.0}, "Cl 3p": {"electrons_per_atom": 5.0, "centre_eV": -3.51, "lower_mark_eV": -6.8, "upper_mark_eV": -1.5}}, "shares_within_0.3_eV_of_the_valence_band_top_percent": {"C 2p": 49, "N 2p": 21, "Cl 3p": 20, "O 2p": 9, "the rest": 1}, "shares_within_0.3_eV_of_the_conduction_band_bottom_percent": {"C 2p": 64, "N 2p": 21, "O 2p": 6, "Cl 3p": 1, "the rest": 7}, "shares_of_the_highest_filled_state_percent": {"C 2p": 50, "N 2p": 21, "Cl 3p": 20, "O 2p": 8, "the rest": 1}, "shares_of_the_lowest_empty_state_percent": {"C 2p": 63, "N 2p": 22, "O 2p": 5, "Cl 3p": 2, "the rest": 9}}, "structure": {"cell": {"a": 28.474, "b": 3.636, "c": 15.022, "beta": 118.07}, "sites": [["C", "8f", 0.0725, 0.2269, 0.0444], ["C", "8f", 0.083, 0.3648, 0.1381], ["C", "8f", 0.1132, 0.2236, 0.0189], ["C", "8f", 0.1336, 0.4959, 0.2027], ["C", "8f", 0.1635, 0.3598, 0.0879], ["C", "8f", 0.2468, -0.0189, 0.8774], ["H", "8f", 0.0336, 0.1248, -0.0088], ["H", "8f", 0.1433, 0.3939, 0.7765], ["H", "8f", 0.2006, 0.2344, -0.0007], ["H", "8f", 0.2432, 0.1582, 0.3098], ["O", "8f", 0.2103, -0.0117, 0.8988], ["N", "8f", 0.1724, 0.4931, 0.1771], ["N", "8f", 0.2052, 0.3583, 0.0645], ["Cl", "8f", 0.033, 0.3736, 0.1726], ["Cl", "8f", 0.101, 0.0544, 0.903]], "relaxed_in": "r²SCAN+rVV10", "starting_structure": "a measured one from the Crystallography Open Database"}, "ground_state": {"method": "r²SCAN+rVV10", "program": "our DFT code", "energy_above_hull_meV_per_atom": 250, "magnetic_order": "none"}, "notes_on_the_results": {"notes": ["What a shell has below the lowest energy that is counted, as in the 2s bands of N, O and F, is left out, so its count can be short. That limit may run through a band here, so the marks and centres of H 1s and N 2p may depend on it.", "The remaining notes are on the crystal's structure and ground state.", "Its volume ends 7% smaller than in the measured structure from which it began. The calculation leaves out thermal and zero-point expansion."]}, "run_times": {"this_property": ["Our DFT code, r²SCAN+rVV10 single point with density of states (60 atoms, 147 k-points, 1,280-point k-mesh for the density of states): 8.2 min on 16 vCPUs (Intel Xeon)."]}}